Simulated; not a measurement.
{"case": "B in place of Ge or Si at the interface of Si₀.₅Ge₀.₅ on Si(001)", "method": "The results below are calculated by density functional theory, and not measured. Each follows the name of its functional. The learned potential PET-MAD relaxed 227 starting structures. From its lowest and displacements of the best, r²SCAN in our DFT code (PAW, 500 eV, Gaussian smearing of 0.1 eV) relaxed 23 to 0.02 eV/Å on a shifted 3×3 k-mesh, and gave the listed sites' values on 7×7. The cell keeps the clean superlattice's size. HSE06, also in our DFT code, ran on the whole cell at r²SCAN's structures. Its value is its difference from r²SCAN on 3×3, added to r²SCAN's. Taking that on 2×2 instead moves the energies and shifts that are given by up to 0.01 eV. For 4 of HSE06's sites our DFT code warned that a state with a gap or unpaired electrons might lie lower, which wasn't pursued. Band edges are the bulk crystal's in the same functional, placed in the cell by the potential at its atoms. For the lower density, only each region's lowest site, and any undistorted rival of a distorted one, were relaxed again by r²SCAN in a wider cell, with spin where they had it and values on 4×4. The meshes leave a change of under about 0.03 eV between the densities unresolved. A site has spin only where a moment is given. Nothing has spin–orbit coupling.", "check_against_measurements": "Eight partition energies, of B, P and As between Si or Ge and SiGe and of Be and Zn at junctions on GaAs and InP, were compared with values worked out from measured concentrations, after scaling to the measured alloy where that differed. r²SCAN had the preferred side right in all eight and missed them by 0.05 eV (root mean square), and HSE06 by 0.07 eV, against 0.12 eV for guessing no preference. Arsenic was tested only against Ge, and the values on Si are means over two ordered alloys, of which that with 25% Ge gave P no preference. No measurement tested the segregation energies to the interface itself, the shifts, the offsets, any interstitial, any other dopant or host, or any other sort of junction.", "numerical_checks": "In 13 cases at such junctions, r²SCAN single points in VASP came within 0.02 eV of our DFT code's for one segregation energy each and any shift, and a finer k-mesh moved those by up to 0.02 eV. A longer search found no lower site for that energy. In eight more, with Li, Na, Cu, Br, Tl, Pb, Sc and Cd, r²SCAN in VASP came within 0.03 eV.", "limits": "This is one ordered interface at 0 K, with one dopant atom in each cell. It has no steps, dislocations, vacancies, clusters or second phases, which can dominate a real sample, and nothing tests whether so much of the dopant would dissolve.", "interface": "Calculated figures here are r²SCAN's, unless another method is named. The cell is a coherent (001) superlattice of 27 Å of Si and 28 Å of Si₀.₅Ge₀.₅, in the diamond structure, at r²SCAN's lattice constant of Si (a = 5.444 Å). The Si₀.₅Ge₀.₅ is compressed by 1.9% in the plane. The Si₀.₅Ge₀.₅ is an ordered stand-in for the random alloy, in which every atom has two Ge and two Si neighbours. The atoms and the period were relaxed in r²SCAN from the ideal lattice's sites. No intermixed or stepped interface was tried, and there are no dislocations.", "definitions": "The segregation energy is that of the cell with B on the lowest site found at the interface, less that with it on the lowest found in one side's interior, both in place of Ge or Si. It is negative where the dopant prefers the interface, which reaches from about 3.6 Å under the boundary to 2.8 Å over it. The boundary is the height at which Si, below, meets Si₀.₅Ge₀.₅. The energies in sites count from that lowest site at the interface. Every cell is neutral and has one dopant, so in an interior too the dopants form a sheet. Its carriers can pass to the other side, 1 to 2 nm away, so that reference isn't a bulk crystal's at a set Fermi level. The shift is the rise that the dopant gives to the bands of Si₀.₅Ge₀.₅ against those of Si, from the electrostatic potential at each side's deep atoms, followed along its slope to the boundary. Only one of the cell's two interfaces is doped. An offset is the edge of Si₀.₅Ge₀.₅ less that of Si. B was also tried as an interstitial, with DFT only where the potential put that near the lowest. Sites that replace different atoms are compared at the chemical potentials that the crystals Si and SiGe set.", "warnings": ["The alloy is one ordered arrangement. In r²SCAN two such alloys on Si departed from a steady trend with Ge by about 0.1 eV in the conduction offset and 0.06 eV in donors' energies, so smaller values needn't have a random alloy's sign."], "dopant_density_in_1e14_per_cm2": 1.69, "segregation_energy_eV": {"from the interior of Si": {"r2SCAN": -0.17, "HSE06": -0.19}, "from the interior of Si₀.₅Ge₀.₅": {"r2SCAN": 0.05, "HSE06": 0.07}}, "band_offset_shift_eV": {"r2SCAN": null, "HSE06": null}, "lowest_site_at_the_interface": {"relaxed_in": "r2SCAN", "place": "the first atomic layer of Si₀.₅Ge₀.₅", "sort": "in place of Si", "height_over_the_boundary_A": 0.7, "neighbours": "3 Si at 2.08 to 2.09 Å and 1 Ge at 2.14 Å", "replaces_atom": 83}, "partition_energy_eV": {"inside Si₀.₅Ge₀.₅ less inside Si": {"r2SCAN": -0.22, "HSE06": -0.26}}, "band_offsets_eV": {"r2SCAN": {"clean": {"valence": 0.33, "conduction": 0.1}}, "HSE06": {"clean": {"valence": 0.38, "conduction": 0.08}}}, "at_a_lower_density_in_r2SCAN": {"dopant_density_in_1e14_per_cm2": 0.84, "segregation_energy_eV": {"from the interior of Si": -0.15, "from the interior of Si₀.₅Ge₀.₅": 0.05}, "band_offset_shift_eV": null, "neighbours_at_the_interface": "3 Si at 2.07 to 2.08 Å and 1 Ge at 2.14 Å"}, "sites": [{"relaxed_in": "r2SCAN", "place": "the interior of Si", "sort": "in place of Si", "height_over_the_boundary_A": -14.3, "neighbours": "4 Si at 2.09 to 2.10 Å", "replaces_atom": 37, "counts_as_the_interface": false, "energy_eV": {"r2SCAN": 0.17, "HSE06": 0.19}}, {"relaxed_in": "r2SCAN", "place": "the sixth atomic layer of Si", "sort": "in place of Si", "height_over_the_boundary_A": -7.5, "neighbours": "4 Si at 2.09 Å", "replaces_atom": 57, "counts_as_the_interface": false, "energy_eV": {"r2SCAN": 0.14}}, {"relaxed_in": "r2SCAN", "place": "the third atomic layer of Si", "sort": "in place of Si", "height_over_the_boundary_A": -3.4, "neighbours": "4 Si at 2.09 Å", "replaces_atom": 69, "counts_as_the_interface": true, "energy_eV": {"r2SCAN": 0.08}, "band_offset_shift_eV": {"r2SCAN": null}}, {"relaxed_in": "r2SCAN", "place": "the second atomic layer of Si", "sort": "in place of Si", "height_over_the_boundary_A": -2.1, "neighbours": "4 Si at 2.09 to 2.10 Å", "replaces_atom": 73, "counts_as_the_interface": true, "energy_eV": {"r2SCAN": 0.05}, "band_offset_shift_eV": {"r2SCAN": null}}, {"relaxed_in": "r2SCAN", "place": "the first atomic layer of Si", "sort": "in place of Si", "height_over_the_boundary_A": -0.7, "neighbours": "3 Si at 2.08 to 2.10 Å and 1 Ge at 2.15 Å", "replaces_atom": 79, "counts_as_the_interface": true, "energy_eV": {"r2SCAN": 0.06}, "band_offset_shift_eV": {"r2SCAN": null}}, {"relaxed_in": "r2SCAN", "place": "the first atomic layer of Si₀.₅Ge₀.₅", "sort": "in place of Si", "height_over_the_boundary_A": 0.7, "neighbours": "3 Si at 2.08 to 2.09 Å and 1 Ge at 2.14 Å", "replaces_atom": 83, "counts_as_the_interface": true, "energy_eV": {"r2SCAN": 0.0, "HSE06": 0.0}, "band_offset_shift_eV": {"r2SCAN": null, "HSE06": null}}, {"relaxed_in": "r2SCAN", "place": "the second atomic layer of Si₀.₅Ge₀.₅", "sort": "in place of Si", "height_over_the_boundary_A": 2.1, "neighbours": "2 Si at 2.07 to 2.08 Å and 2 Ge at 2.14 Å", "replaces_atom": 87, "counts_as_the_interface": true, "energy_eV": {"r2SCAN": 0.01, "HSE06": 0.01}, "band_offset_shift_eV": {"r2SCAN": null, "HSE06": null}}, {"relaxed_in": "r2SCAN", "place": "the interior of Si₀.₅Ge₀.₅", "sort": "in place of Ge", "height_over_the_boundary_A": 13.3, "neighbours": "2 Si at 2.08 Å and 2 Ge at 2.14 Å", "replaces_atom": 117, "counts_as_the_interface": false, "energy_eV": {"r2SCAN": -0.04}}, {"relaxed_in": "r2SCAN", "place": "the interior of Si₀.₅Ge₀.₅", "sort": "in place of Si", "height_over_the_boundary_A": 13.3, "neighbours": "2 Si at 2.08 Å and 2 Ge at 2.14 Å", "replaces_atom": 119, "counts_as_the_interface": false, "energy_eV": {"r2SCAN": -0.05, "HSE06": -0.07}}], "change_in_an_electrons_potential_energy": {"about": "In r²SCAN, with the dopant on that lowest site: the median over the other atoms in slices of 4 Å, against the deep atoms of Si.", "height_over_the_boundary_A": [-26, -22, -18, -14, -10, -6, -2, 2, 6, 11, 14, 18, 22, 26], "eV": [-0.12, -0.09, -0.05, -0.01, 0.04, 0.1, 0.27, 0.21, -0.01, -0.13, -0.17, -0.18, -0.16, -0.14]}, "why_null": ["For r²SCAN's shift, HSE06's shift, the lower density's shift and a shift in sites: the doped cell has a partly filled band or bent bands, so that the shift depends on where it's read."], "structures": {"about": "Cartesian positions in Å, both relaxed in r²SCAN. The doped one has the lowest site at the interface, and began from PET-MAD's relaxed structure. Atoms count from 1.", "cell": [[7.6995, 0.0, 0.0], [0.0, 7.6995, 0.0], [0.0, 0.0, 55.3415]], "boundary_z": 27.25, "clean": ["Si 0.008 -0.029 0.707", "Si 3.858 3.821 0.707", "Si 3.843 0.025 0.694", "Si -0.007 3.874 0.694", "Si 1.928 0.006 2.065", "Si 5.778 3.856 2.066", "Si 5.772 -0.008 2.053", "Si 1.922 3.841 2.052", "Si 1.918 1.927 3.427", "Si 5.767 5.777 3.427", "Si 1.932 5.771 3.414", "Si 5.782 1.921 3.414", "Si 3.852 1.925 4.776", "Si 0.003 5.775 4.775", "Si 3.846 5.772 4.788", "Si -0.003 1.922 4.788", "Si 0.001 -0.004 6.144", "Si 3.850 3.846 6.144", "Si 3.849 0.001 6.142", "Si -0.001 3.851 6.142", "Si 1.925 0.000 7.505", "Si 5.775 3.850 7.505", "Si 5.774 -0.003 7.503", "Si 1.924 3.847 7.503", "Si 1.923 1.924 8.866", "Si 5.773 5.774 8.866", "Si 1.926 5.773 8.864", "Si 5.775 1.923 8.864", "Si 3.850 1.924 10.226", "Si 0.000 5.773 10.226", "Si 3.849 5.773 10.227", "Si -0.001 1.924 10.227", "Si -0.001 -0.002 11.588", "Si 3.850 3.848 11.588", "Si 3.849 -0.001 11.588", "Si 0.000 3.849 11.588", "Si 1.924 -0.001 12.949", "Si 5.774 3.849 12.949", "Si 5.774 -0.001 12.949", "Si 1.925 3.848 12.949", "Si 1.925 1.923 14.311", "Si 5.774 5.773 14.311", "Si 1.924 5.774 14.310", "Si 5.774 1.924 14.310", "Si 3.849 1.923 15.672", "Si 0.000 5.773 15.672", "Si 3.849 5.774 15.672", "Si 0.000 1.924 15.672", "Si -0.001 -0.001 17.032", "Si 3.849 3.849 17.032", "Si 3.850 -0.002 17.034", "Si 0.000 3.848 17.034", "Si 1.923 -0.001 18.394", "Si 5.773 3.849 18.393", "Si 5.775 0.000 18.395", "Si 1.925 3.849 18.395", "Si 1.925 1.923 19.755", "Si 5.775 5.773 19.755", "Si 1.924 5.775 19.757", "Si 5.774 1.925 19.757", "Si 3.849 1.922 21.118", "Si -0.001 5.772 21.118", "Si 3.851 5.778 21.116", "Si 0.001 1.928 21.116", "Si -0.003 0.002 22.472", "Si 3.847 3.852 22.472", "Si 3.852 -0.001 22.485", "Si 0.003 3.849 22.485", "Si 1.917 -0.001 23.833", "Si 5.768 3.848 23.833", "Si 5.782 0.004 23.846", "Si 1.932 3.854 23.846", "Si 1.929 1.919 25.195", "Si 5.779 5.769 25.195", "Si 1.922 5.784 25.208", "Si 5.772 1.934 25.208", "Si 3.844 1.901 26.567", "Si -0.007 5.751 26.567", "Si 3.858 5.804 26.553", "Si 0.008 1.955 26.553", "Ge -0.032 0.011 27.934", "Ge 3.818 3.860 27.934", "Si 3.875 -0.005 27.949", "Si 0.025 3.845 27.950", "Ge 1.940 -0.030 29.343", "Ge 5.789 3.819 29.343", "Si 5.756 0.026 29.358", "Si 1.906 3.877 29.358", "Ge 1.954 1.942 30.748", "Ge 5.804 5.792 30.748", "Si 1.897 5.758 30.763", "Si 5.746 1.907 30.763", "Si 3.866 1.905 32.169", "Si 0.016 5.754 32.169", "Ge 3.832 5.799 32.154", "Ge -0.018 1.949 32.154", "Ge -0.024 -0.017 33.567", "Ge 3.826 3.833 33.566", "Si 3.870 0.018 33.569", "Si 0.020 3.867 33.569", "Ge 1.945 -0.023 34.973", "Ge 5.794 3.827 34.972", "Si 5.754 0.022 34.976", "Si 1.905 3.871 34.975", "Ge 1.948 1.946 36.379", "Ge 5.797 5.796 36.379", "Si 1.903 5.756 36.381", "Si 5.753 1.907 36.381", "Si 3.869 1.906 37.788", "Si 0.018 5.756 37.787", "Ge 3.828 5.797 37.785", "Ge -0.021 1.948 37.785", "Ge -0.023 -0.020 39.192", "Ge 3.827 3.830 39.192", "Si 3.869 0.020 39.192", "Si 0.019 3.870 39.192", "Ge 1.945 -0.021 40.598", "Ge 5.796 3.829 40.598", "Si 5.754 0.021 40.598", "Si 1.904 3.871 40.598", "Ge 1.945 1.948 42.004", "Ge 5.796 5.797 42.004", "Si 1.904 5.756 42.004", "Si 5.754 1.906 42.004", "Si 3.869 1.907 43.410", "Si 0.019 5.756 43.410", "Ge 3.827 5.797 43.410", "Ge -0.023 1.947 43.411", "Ge -0.022 -0.021 44.818", "Ge 3.828 3.829 44.817", "Si 3.868 0.021 44.815", "Si 0.018 3.871 44.815", "Ge 1.948 -0.020 46.224", "Ge 5.796 3.830 46.224", "Si 5.752 0.021 46.221", "Si 1.903 3.870 46.221", "Ge 1.945 1.949 47.629", "Ge 5.793 5.799 47.630", "Si 1.904 5.755 47.627", "Si 5.754 1.905 47.627", "Si 3.870 1.909 49.033", "Si 0.019 5.759 49.032", "Ge 3.825 5.792 49.036", "Ge -0.024 1.943 49.036", "Ge -0.018 -0.023 50.448", "Ge 3.832 3.826 50.448", "Si 3.865 0.022 50.433", "Si 0.016 3.872 50.433", "Ge 1.954 -0.016 51.854", "Ge 5.804 3.833 51.854", "Si 5.746 0.018 51.839", "Si 1.897 3.869 51.839", "Ge 1.939 1.957 53.259", "Ge 5.790 5.806 53.259", "Si 1.906 5.749 53.245", "Si 5.756 1.899 53.244", "Si 3.875 1.930 54.652", "Si 0.025 5.780 54.653", "Ge 3.818 5.765 54.668", "Ge -0.032 1.915 54.668"], "doped": ["Si -0.015 0.009 0.685", "Si 3.835 3.859 0.685", "Si 3.820 0.063 0.672", "Si -0.029 3.912 0.672", "Si 1.906 0.044 2.048", "Si 5.756 3.894 2.048", "Si 5.750 0.029 2.035", "Si 1.900 3.879 2.035", "Si 1.895 1.964 3.415", "Si 5.745 5.814 3.415", "Si 1.910 5.808 3.402", "Si 5.760 1.958 3.402", "Si 3.831 1.962 4.768", "Si -0.019 5.812 4.768", "Si 3.825 5.809 4.781", "Si -0.025 1.960 4.780", "Si -0.021 0.033 6.141", "Si 3.829 3.883 6.141", "Si 3.827 0.039 6.139", "Si -0.023 3.888 6.139", "Si 1.903 0.036 7.507", "Si 5.753 3.886 7.507", "Si 5.753 0.034 7.505", "Si 1.903 3.884 7.505", "Si 1.902 1.961 8.873", "Si 5.752 5.810 8.873", "Si 1.904 5.809 8.871", "Si 5.755 1.960 8.871", "Si 3.829 1.960 10.236", "Si -0.021 5.808 10.237", "Si 3.828 5.809 10.238", "Si -0.022 1.960 10.239", "Si -0.021 0.034 11.603", "Si 3.829 3.884 11.604", "Si 3.829 0.035 11.602", "Si -0.021 3.884 11.606", "Si 1.905 0.034 12.968", "Si 5.753 3.884 12.971", "Si 5.753 0.034 12.968", "Si 1.905 3.883 12.971", "Si 1.906 1.957 14.336", "Si 5.753 5.810 14.336", "Si 1.906 5.810 14.336", "Si 5.753 1.957 14.336", "Si 3.829 1.956 15.704", "Si -0.021 5.809 15.699", "Si 3.830 5.811 15.704", "Si -0.020 1.958 15.699", "Si -0.020 0.034 17.066", "Si 3.830 3.883 17.065", "Si 3.830 0.033 17.078", "Si -0.020 3.883 17.063", "Si 1.899 0.034 18.439", "Si 5.756 3.883 18.428", "Si 5.761 0.034 18.441", "Si 1.904 3.884 18.430", "Si 1.900 1.964 19.800", "Si 5.761 5.802 19.800", "Si 1.900 5.803 19.801", "Si 5.760 1.965 19.802", "Si 3.829 1.960 21.157", "Si -0.020 5.792 21.180", "Si 3.831 5.809 21.155", "Si -0.018 1.976 21.178", "Si -0.021 0.035 22.512", "Si 3.828 3.885 22.517", "Si 3.833 0.033 22.517", "Si -0.016 3.883 22.586", "Si 1.901 0.032 23.868", "Si 5.718 3.882 23.917", "Si 5.761 0.037 23.879", "Si 1.945 3.887 23.931", "Si 1.957 1.929 25.258", "Si 5.713 5.826 25.257", "Si 1.951 5.840 25.270", "Si 5.710 1.943 25.267", "Si 3.829 1.743 26.708", "Si -0.025 5.800 26.553", "Si 3.840 6.030 26.699", "Si -0.011 1.972 26.541", "Ge -0.053 0.043 27.939", "Ge 3.798 3.892 27.860", "B 3.866 0.030 27.902", "Si 0.004 3.879 27.917", "Ge 2.109 0.006 29.128", "Ge 5.752 3.857 29.291", "Si 5.539 0.062 29.132", "Si 1.902 3.912 29.303", "Ge 1.949 1.930 30.624", "Ge 5.755 5.882 30.617", "Si 1.896 5.841 30.636", "Si 5.692 1.892 30.632", "Si 3.838 1.939 32.073", "Si -0.011 5.824 32.020", "Ge 3.808 5.837 32.058", "Ge -0.049 1.951 32.005", "Ge -0.051 0.019 33.465", "Ge 3.799 3.869 33.467", "Si 3.844 0.053 33.478", "Si -0.008 3.903 33.405", "Ge 1.915 0.015 34.877", "Ge 5.783 3.864 34.853", "Si 5.731 0.059 34.881", "Si 1.861 3.909 34.853", "Ge 1.914 1.990 36.277", "Ge 5.776 5.826 36.279", "Si 1.869 5.787 36.280", "Si 5.732 1.950 36.282", "Si 3.841 1.949 37.687", "Si -0.008 5.790 37.699", "Ge 3.801 5.827 37.684", "Ge -0.048 1.987 37.697", "Ge -0.048 0.017 39.106", "Ge 3.801 3.866 39.106", "Si 3.842 0.056 39.094", "Si -0.007 3.907 39.111", "Ge 1.923 0.016 40.513", "Ge 5.768 3.866 40.518", "Si 5.725 0.057 40.512", "Si 1.879 3.907 40.519", "Ge 1.921 1.983 41.928", "Ge 5.768 5.835 41.927", "Si 1.880 5.793 41.927", "Si 5.727 1.941 41.927", "Si 3.843 1.943 43.340", "Si -0.006 5.794 43.337", "Ge 3.802 5.834 43.340", "Ge -0.048 1.982 43.337", "Ge -0.047 0.016 44.752", "Ge 3.803 3.866 44.752", "Si 3.843 0.058 44.751", "Si -0.006 3.907 44.747", "Ge 1.922 0.017 46.164", "Ge 5.773 3.867 46.163", "Si 5.728 0.058 46.161", "Si 1.877 3.907 46.160", "Ge 1.920 1.987 47.575", "Ge 5.770 5.836 47.575", "Si 1.880 5.791 47.572", "Si 5.730 1.942 47.572", "Si 3.846 1.947 48.983", "Si -0.004 5.796 48.984", "Ge 3.801 5.830 48.986", "Ge -0.048 1.981 48.987", "Ge -0.042 0.015 50.404", "Ge 3.808 3.864 50.404", "Si 3.842 0.059 50.389", "Si -0.008 3.909 50.390", "Ge 1.931 0.021 51.816", "Ge 5.780 3.871 51.816", "Si 5.722 0.056 51.801", "Si 1.873 3.906 51.801", "Ge 1.917 1.994 53.226", "Ge 5.767 5.844 53.226", "Si 1.883 5.786 53.212", "Si 5.733 1.936 53.212", "Si 3.852 1.968 54.625", "Si 0.003 5.818 54.625", "Ge 3.795 5.803 54.640", "Ge -0.055 1.953 54.640"]}, "run_times": ["r²SCAN relaxation in our DFT code, 28 runs (160 to 320 atoms): 76 to 305 s each on 16 vCPUs (AMD EPYC).", "search of the dopant's sites with the learned potential PET-MAD (160 atoms): 378 s on 16 vCPUs (Intel Xeon).", "r²SCAN single point in our DFT code, 31 runs (2 to 160 atoms): 4 to 379 s each on 16 vCPUs (AMD EPYC).", "HSE06 single point in our DFT code, 5 runs (160 atoms): 156 to 185 s each on 32 vCPUs (AMD EPYC).", "HSE06 single point in our DFT code, 5 runs (160 atoms): 106 to 144 s each on 16 vCPUs (AMD EPYC).", "r²SCAN single point in our DFT code, 4 runs (320 atoms): 284 to 426 s each on 32 vCPUs (AMD EPYC).", "r²SCAN band edges of a bulk crystal in our DFT code, 4 runs (2 to 8 atoms): 4 to 14 s each on 16 vCPUs (AMD EPYC).", "HSE06 band edges of a bulk crystal in our DFT code, 2 runs (2 to 8 atoms): 6 to 22 s each on 16 vCPUs (AMD EPYC)."]}